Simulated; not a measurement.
{"property": "segregation of a dopant, solute or vacancy to a planar fault", "host": "Ru", "host_structure": "hcp", "fault": "I1 stacking fault on (0 0 0 1)", "guest": "Rh on a site of Ru", "series": ["Guests on sites of Ru at the I1 stacking fault on (0 0 0 1) in hcp Ru"], "definition": "A segregation energy is that of the cell with the guest at a site, less that with it at the reference, 10.7 Å from the fault's middle. A negative one means that the fault binds the guest.", "method": "r²SCAN, with plane waves and PAW, in a fixed periodic cell of 132 sites, in which the faults lie 23 Å apart and the guest 9.4 Å from its images. The learned potential PET-MAD, which knows no charge, relaxed 15 starts, with the guest or its neighbours pushed off each site. r²SCAN relaxed every atom, from each ideal site, keeping each start's symmetry. The plane waves faded out smoothly about a cutoff of 450 eV, with Gaussian smearing of 0.2 eV, and energies are taken to zero width. It was relaxed on 4×4×1 k-points, and its energy is on 7×7×2. The DFT code's search for lower electronic states ran on each final structure, on the coarser mesh, and included magnetic ones. PBEsol and RPBE repeated the main sites as single points on r²SCAN's structures, at 360 and 360 eV. The structures were scaled by 0.996 for PBEsol and 1.011 for RPBE, which brings the pure host to that functional's own volume. There is no spin–orbit coupling, and no vibration or temperature. Neighbours are listed out to 3.22 Å, or to 1.22 times the nearest one's distance if that is more.", "known_errors": "No segregation energy has been checked directly. The changes that they imply in an intrinsic fault's energy missed their check against four measured alloys of Cu and Ag, with 5 to 10% of solute: all fell, as measured, but the median error was 75% (8 mJ/m²), and the three of Cu fell too far. Wider or longer cells, or denser k-meshes, moved the energies of ten substitutional solutes in nonmagnetic elemental metals by 0.005 eV (5%) on average, and at most by 0.02. Larger cells weren't tried in compounds. A search with three times the starts and no symmetry changed one of 13 cases drawn at random, none of them an interstitial, by over 0.01 eV. That was Ni in TiN, by 0.06, which can leave its site in several directions. A metal's expansion is an estimate, corrected by the finer mesh's stress and a guessed stiffness, and can differ by 0.05 Å from its relaxed structure's.", "doubts": ["Some of these results are doubtful; see the notes after them."], "segregation_energy_on_the_site_nearest_the_fault's_middle_eV": {"r2SCAN": -0.119, "PBEsol": -0.107, "RPBE": -0.109}, "agreement": "The methods agree on the sign. They span 0.012, or 11% of their mean size.", "sites": [{"height_ang": 0.0, "segregation_energy_eV": {"r2SCAN": -0.119, "PBEsol": -0.107, "RPBE": -0.109}, "r2SCAN": {"without_the_guest": {"stacking": "cubic", "neighbours_ang": "6 Ru at 2.673, 6 Ru at 2.704", "bader_charge_e": -0.01}, "neighbours_ang": "4 Ru at 2.678, 2 Ru at 2.683, 6 Ru at 2.721", "move_off_the_site_ang": 0.0, "bader_charge_e": -0.23, "segregation_on_the_coarser_mesh_eV": -0.119}}, {"height_ang": -2.17, "segregation_energy_eV": {"r2SCAN": -0.048, "PBEsol": -0.045, "RPBE": -0.045}, "r2SCAN": {"without_the_guest": {"stacking": "hexagonal", "neighbours_ang": "3 Ru at 2.622, 3 Ru at 2.673, 6 Ru at 2.704", "bader_charge_e": 0.0}, "neighbours_ang": "3 Ru at 2.641, 2 Ru at 2.687, 1 Ru at 2.692, 6 Ru at 2.709", "move_off_the_site_ang": 0.01, "bader_charge_e": -0.23, "segregation_on_the_coarser_mesh_eV": -0.042}}, {"height_ang": -4.28, "segregation_energy_eV": {"r2SCAN": 0.03}, "r2SCAN": {"without_the_guest": {"stacking": "hexagonal", "neighbours_ang": "3 Ru at 2.622, 3 Ru at 2.643, 6 Ru at 2.704", "bader_charge_e": 0.01}, "neighbours_ang": "3 Ru at 2.636, 3 Ru at 2.650, 6 Ru at 2.710", "move_off_the_site_ang": 0.01, "bader_charge_e": -0.22, "segregation_on_the_coarser_mesh_eV": 0.026}}, {"height_ang": -8.55, "segregation_energy_eV": {"r2SCAN": -0.03}, "r2SCAN": {"without_the_guest": {"stacking": "hexagonal", "neighbours_ang": "3 Ru at 2.641, 3 Ru at 2.649, 6 Ru at 2.704", "bader_charge_e": 0.0}, "neighbours_ang": "1 Ru at 2.650, 3 Ru at 2.656, 2 Ru at 2.660, 6 Ru at 2.710", "move_off_the_site_ang": 0.01, "bader_charge_e": -0.23, "segregation_on_the_coarser_mesh_eV": -0.028}}, {"height_ang": -10.68, "role": "the reference", "stands_at_eV": 0.0, "r2SCAN": {"without_the_guest": {"stacking": "hexagonal", "neighbours_ang": "6 Ru at 2.640, 6 Ru at 2.704", "bader_charge_e": 0.0}, "neighbours_ang": "3 Ru at 2.648, 3 Ru at 2.653, 6 Ru at 2.711", "move_off_the_site_ang": 0.0, "bader_charge_e": -0.22}}], "change_in_the_fault's_energy_for_each_percent_of_those_sites_mJ_per_m2": {"about": "It's an estimate for dilute guests spread at random, with no segregation. One part sums the energies on the 5 atomic planes of Ru nearest the fault, and is uncertain by about 3.8, from the reference alone. The other is from the fault's own stress, as each per cent changes the lattice by +0.004%, taken as alike along all axes.", "r2SCAN": -3.9, "its_parts": {"from_the_sites": -3.9, "from_the_lattice": 0.1}}, "relaxation_volume_at_the_reference_from_the_cell's_pressure_r2SCAN_ang3": 0.2, "clean_fault_r2SCAN": {"energy_mJ_per_m2": 353, "expansion_along_the_normal_ang": 0.04, "volume_for_each_site_ang3": 13.52}, "perfect_crystal_r2SCAN": {"space_group": "P6_3/mmc (194)", "unstrained_cell_to_which_the_indices_refer": {"a_ang": 2.704, "b_ang": 2.704, "c_ang": 4.263, "alpha": 90.0, "beta": 90.0, "gamma": 120.0}, "bulk_modulus_at_fixed_shape_and_sites_GPa": 338}, "structures_r2SCAN": {"about": "The atoms are those nearest the guest, in Å from it, with z along the fault's normal.", "cell_ang": [[8.113, -4.684, 0.0], [0.0, 9.368, 0.0], [-1.352, 0.781, 23.483]], "at_a_height_of_0.0_ang": ["Rh 0.000 0.000 0.000", "Ru 0.005 1.559 -2.177", "Ru 1.348 0.784 2.177", "Ru -1.348 -0.784 -2.177", "Ru -0.005 -1.559 2.177", "Ru -1.358 0.784 2.177", "Ru 1.358 -0.784 -2.177", "Ru 1.360 2.356 0.000", "Ru 2.721 0.000 0.001", "Ru -1.360 -2.356 0.000", "Ru 1.360 -2.356 0.001", "Ru -2.721 0.000 -0.001", "Ru -1.360 2.356 -0.001", "Ru 2.698 -1.558 2.169", "Ru -2.698 1.558 -2.169", "Ru -0.005 3.124 2.169", "Ru 2.707 1.558 -2.169", "Ru -2.707 -1.558 2.169", "Ru 0.005 -3.124 -2.169", "Ru 0.007 -0.004 -4.280", "Ru -0.007 0.004 4.280", "Ru 1.348 -3.901 2.172", "Ru -1.348 3.901 -2.172", "Ru 2.709 -3.126 -2.172", "Ru 4.062 -0.783 -2.172", "Ru -4.062 0.783 2.172", "Ru -2.709 3.126 2.172", "Ru -4.056 -2.342 0.000", "Ru 0.000 4.684 0.000", "Ru -4.056 2.342 0.000"], "at_the_reference": ["Rh 0.000 0.000 0.000", "Ru -1.349 0.779 2.141", "Ru 1.349 0.785 -2.139", "Ru -0.005 -1.561 -2.139", "Ru 1.360 0.779 2.141", "Ru 0.006 -1.567 2.141", "Ru -1.360 0.785 -2.140", "Ru 2.710 0.003 0.000", "Ru 1.352 -2.349 0.000", "Ru 1.358 2.346 0.000", "Ru -1.353 -2.349 0.000", "Ru -2.711 0.003 0.000", "Ru -1.358 2.346 0.000", "Ru 2.698 -1.558 -2.126", "Ru -2.698 -1.564 2.127", "Ru 0.006 3.118 2.127", "Ru -2.709 -1.558 -2.126", "Ru -0.005 3.125 -2.126", "Ru 2.709 -1.564 2.127", "Ru -0.011 0.006 -4.259", "Ru 0.005 -0.003 4.271", "Ru -4.052 0.778 2.130", "Ru -2.700 3.120 2.130", "Ru 4.053 0.784 -2.129", "Ru 1.348 -3.902 -2.129", "Ru 1.359 -3.908 2.131", "Ru -2.711 3.127 -2.129", "Ru 4.056 2.342 0.000", "Ru 0.000 -4.684 0.000", "Ru -4.056 2.342 0.000"]}, "notes_on_the_results": {"doubts": ["The two farthest sites differ by 0.030 eV, or 25% of the largest energy near the fault, so the reference is that uncertain."]}, "run_times": ["r²SCAN relaxation of the perfect crystal, in the DFT code (2 atoms): 19 s on 8 vCPUs (AMD EPYC).", "r²SCAN relaxation of a fault, with single points of it and of the perfect crystal, in the DFT code (11 atoms): 214 s on 16 vCPUs (AMD EPYC).", "a search of a guest's sites and forms on the learned potential PET-MAD (132 atoms): 67 s on 16 vCPUs (AMD EPYC).", "r²SCAN runs of the wide cell without a guest, in the DFT code, 2 runs (132 atoms): 137 to 324 s each on 16 vCPUs (AMD EPYC).", "r²SCAN relaxation and single point of a guest at one site, in the DFT code, 5 runs (132 atoms): 1,886 to 4,210 s each on 16 vCPUs (AMD EPYC, Intel Xeon).", "PBEsol search for the perfect crystal's volume, in the DFT code (2 atoms): 7 s on 8 vCPUs (AMD EPYC).", "PBEsol single points on r²SCAN's structures, in the DFT code, 3 runs (132 atoms): 536 to 775 s each on 16 vCPUs (AMD EPYC).", "RPBE search for the perfect crystal's volume, in the DFT code (2 atoms): 9 s on 8 vCPUs (AMD EPYC).", "RPBE single points on r²SCAN's structures, in the DFT code, 3 runs (132 atoms): 590 to 902 s each on 16 vCPUs (AMD EPYC, Intel Xeon)."]}